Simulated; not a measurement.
{"formula": "I", "space_group": "Cmce", "property": "the elastic constants, and the bulk, shear and Young's moduli, in a hybrid", "method": {"name": "small strains in a hybrid, starting from the crystal as relaxed in r²SCANh", "program": "dft", "run_in": "r²SCANh", "as_run": ["The DFT code strained the relaxed crystal in r²SCANh. Its stresses are corrected for a coarse k-mesh by runs of r²SCAN."], "by_quantity": ["bulk modulus: r²SCANh, Hill's mean"], "in_general": "The crystal is strained slightly along each independent direction, in the hybrid that relaxed it and its own magnetic order. Each cell's atoms are relaxed on a coarse k-mesh, and r²SCAN's change of stress on a fine one corrects for that, except in a magnetic or correlated insulator, or where a strain nearly closes r²SCAN's gap. The moduli are Hill's means at 0 K. The DFT code relaxes the crystal and each strained cell's atoms, and gives the stresses. Our own scripts combine them and fit the constants."}, "notes": ["The DFT code strained the relaxed crystal in r²SCANh. Its stresses are corrected for a coarse k-mesh by runs of r²SCAN."], "caution": "Some of these results are doubtful; see the notes after them.", "structure": {"cell": {"a": 7.711, "b": 4.664, "c": 9.905}, "sites": [["I", "8f", 0, 0.151, 0.1186]], "relaxed_in": "r²SCANh", "starting_structure": "a measured one from the Crystallography Open Database"}, "values": {"bulk_modulus_in_GPa": 9, "shear_modulus_in_GPa": 6, "Young's_modulus_in_GPa": 14}, "notes_on_the_results": {"notes": ["Elastic constants in GPa (atoms relaxed under strains of about 1%, x along a and y in the plane of a and b): C₁₁ = 9.8, C₁₂ = 3.0, C₁₃ = −0.2, C₂₂ = 15.8, C₂₃ = 15.7, C₃₃ = 31.5, C₄₄ = 19.6, C₅₅ = 2.0, C₆₆ = 4.1.", "A polycrystal, by Hill's mean: bulk modulus 8.8 GPa, shear modulus 5.7 GPa, Young's modulus 14.0 GPa, Poisson's ratio 0.23. The crystal is so anisotropic that the mean is only a rough guide, since Reuss's and Voigt's bounds put the bulk modulus between 7.1 and 10.5 GPa and the shear modulus between 3.7 and 7.7 GPa.", "Held at the hybrid's lattice and not its own, and with its atoms relaxed, r²SCAN gives a bulk modulus of 8.7 GPa and a shear modulus of 6.0 GPa."]}, "run_times": {"this_calculation": ["r²SCAN relaxation in a fixed cell for the elastic constants, 7 runs (4 atoms, 147 k-points): from 18 s to 23 s (both of those: 4 steps) on 4 vCPUs (AMD EPYC), summing to 2.4 min.", "r²SCANh relaxation in a fixed cell for the elastic constants, 6 runs (4 atoms, 32 k-points, 4 steps): 47 s to 1.7 min each on 16 vCPUs (AMD EPYC), summing to 7.8 min.", "r²SCAN single point for the elastic constants, 12 runs (4 atoms): from 3 s (32 k-points) to 7 s (147 k-points) on 4 vCPUs (AMD EPYC), summing to 54 s.", "Together these used 2.3 vCPU-hours."]}}